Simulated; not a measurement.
{"film": "amorphous In–Ga–Zn oxide (In:Ga:Zn = 3:2:1)", "defect": "one added H", "method": "Plane-wave PAW DFT in VASP 6.6.1, with the potentials In_d, Ga_d_GW, Zn, O and H, at 450 eV, in a periodic amorphous cell of about 72 metal atoms, made self-consistent at the one k-point (¼, ¼, ¼). Each run begins with a rough one in PBEsol, which in a charged cell gives a BRMIX warning, as it starts from neutral atoms. Every run is a single point at a structure that r²SCAN relaxed in our DFT code, in a cell that a learned potential had quenched. A defect's structure is a minimum from a search about one site. It needn't be the lowest there, nor its charge the stable one. The cell has one defect for about 100 O, and a uniform background cancels any charge. Its O are matched to the perfect film's by the least movement, which also names any vacant site, and a distance from the defect is from the nearest of that site and its H. r²SCAN and LAK are meta-GGAs, and HSE06 is a screened hybrid. A quadrupole coupling, as NMR sees it, is C_Q = eQV_zz/h, where V_zz is the largest principal value in size of the electric field gradient at the nucleus, with the atoms at rest and no spin. η is that tensor's asymmetry, from 0 to 1, and near 1 the sign of C_Q means little. Q is 2.85783 for ²H, −25.58 for ¹⁷O, 772 for ¹¹⁵In, 107 for ⁷¹Ga and 122 for ⁶⁷Zn, in mb (Pyykkö, Mol. Phys. 116, 1328, 2018), the last good to 8%. The cores are frozen, so their polarisation is left out. The atoms described are any H, any hydroxyl's O, the nearest metal to any H on metal and, where electrons are trapped, the nearby metal or pair of metals whose spheres gain most s electrons in r²SCAN. Beside an H, those must also match the metals that hold the electrons in our DFT code. If that leaves no O or no metal, the most changed one is added, which is that within 4 Å whose 1s level the defect moves most, up or down. In, Ga and Zn count as bonded to O within 2.65, 2.35 and 2.5 Å, and to H within 2.45, 2.2 and 2.25, and H to O within 1.3.", "film's_making": "The film is modelled by 8 cubic, periodic and stoichiometric cells of 174 atoms, with no surface and no hydrogen of their own. A learned potential cooled each from a melt, at 10 K/ps from 1,900 to 700 K, at no pressure. r²SCAN relaxed the cells to zero pressure, though a cube keeps a shear stress of about 1 GPa, and aged them: it put a vacancy (neutral, and +2) or a proton at each O, or a hydride beside each metal atom, relaxed, undid that and relaxed again, and kept any form that was over 0.04 eV lower with no O–O or metal–metal bond. A wider search can still find lower ones. A sputtered or ALD film isn't made so, and its structure may differ.", "known_errors": "Against PySCF's r²SCAN with all electrons in 11 small molecules, the gradients at In, Ga and Zn were on average 10 to 12% too small with the usual potentials, and 2 to 4% with semicore ones, which free the next s and p shells. With either they were about 4% too small at O, and 3% too large at H. In four cells of amorphous InGaZnO₄, semicore potentials raised In's by 10%, Ga's by 9% and Zn's by 4%. No value here is corrected for that. In five defects' cells with the usual potentials, a cutoff of 600 eV or four k-points moved an element's in r²SCAN by under 1% on average. No larger cell was tried, and no second code has repeated a film.", "lab_check": "Against seven measured couplings of Zn, Ga and O in crystalline oxides and hydroxides, r²SCAN's median miss was 20%, which misses our bar of 15%, LAK's 20% and HSE06's 18%. r²SCAN's were 20 to 26% too small at three Ga, 43% at the one Zn, and up to 17% too large at three O. With semicore potentials, which we tried afterwards, its median miss was 18%. We found none at In or H, or in a film.", "series": "Quadrupole couplings: added H atoms in amorphous In–Ga–Zn oxide (In:Ga:Zn = 3:2:1)", "cell": {"name": "cell 6, site 108", "atoms_with_no_defect": "In36 Ga24 Zn12 O102", "side_Å": 13.09, "film's_density_g/cm³": 6.15}, "charge": "−1", "hydrogen_is": "a hydroxyl", "atoms_within_4_Å_of_the_defect_or_described_below,_by_their_numbers_in_this_cell,_xyz_in_Å": "H 174: 0.00 0.00 0.00; O 72: -0.43 0.84 -0.28; O 148: 0.85 -1.76 -0.23; O 104: -0.51 -0.41 2.21; Ga 41: -1.08 0.66 -2.24; Ga 58: -0.76 -2.27 -1.01; In 1: -1.17 1.68 1.61; O 172: 2.46 0.89 0.27; Ga 44: 2.44 -0.95 0.27; In 35: 1.17 2.37 -0.75; O 108: -0.99 -1.20 -2.52; O 76: 0.72 1.29 -2.57; O 140: -2.25 -2.04 0.03; O 136: 0.45 2.95 1.25; O 98: -2.94 0.57 1.30; Ga 37: 1.05 -0.62 3.07; In 2: -2.32 -1.48 2.13; In 34: -3.36 0.68 -0.81; O 105: 2.55 -1.28 2.19; O 142: 1.64 1.17 3.11; Ga 47: 2.98 1.61 1.94", "about_this_form": ["A wider search in r²SCAN has since found a lower form at this site and charge.", "In r²SCAN this form's highest filled level lies over the conduction edge or within 0.3 eV of it, so in a larger cell the band may take its electrons.", "Its H is bonded as at charge +1, and metals nearby trap the two further electrons. Except in Ga-rich films with no In, such forms nearly always lie over their site's form at +1 in HSE06, even with the Fermi level at the conduction edge."], "nuclei": [{"nucleus": "²H of atom 174", "is": "a hydroxyl's H", "neighbours_(and_how_many_O_each_metal_has)": "nearest O at 0.979 and 1.97 Å; its O has Ga at 2.07 Å (4 O), In at 2.20 Å (6 O), In at 2.26 Å (7 O)", "C_Q_MHz": {"r²SCAN": 0.254, "LAK": 0.253, "HSE06": 0.256}, "η": {"r²SCAN": 0.04, "LAK": 0.04, "HSE06": 0.04}}, {"nucleus": "¹⁷O of atom 72", "is": "a hydroxyl's O", "neighbours_(and_how_many_O_each_metal_has)": "Ga at 2.07 Å (4 O), In at 2.20 Å (6 O), In at 2.26 Å (7 O); H at 0.979 Å", "from_the_defect_Å": 0.98, "in_the_perfect_film": "Ga at 1.82 Å (4 O), In at 2.12 Å (5 O), In at 2.22 Å (6 O)", "moved_from_there_Å": 1.29, "in_the_perfect_film_in_r²SCAN": {"C_Q_MHz": 5.6, "η": 0.31}, "C_Q_MHz": {"r²SCAN": -5.72, "LAK": -6.1, "HSE06": -5.71}, "η": {"r²SCAN": 0.58, "LAK": 0.5, "HSE06": 0.59}}, {"nucleus": "¹¹⁵In of atom 34", "is": "a metal with a share of the trapped electrons", "neighbours": "O at 2.15, 2.21 and 2.22 Å; nearest metal Ga at 2.69 Å", "from_the_defect_Å": 3.52, "in_the_perfect_film": "O at 2.07, 2.07, 2.12, 2.15 and 2.28 Å; nearest metal Zn at 3.17 Å", "moved_from_there_Å": 0.51, "s_electrons_gained_in_r²SCAN": 0.2, "in_the_perfect_film_in_r²SCAN": {"C_Q_MHz": -213, "η": 0.7}, "C_Q_MHz": {"r²SCAN": -203, "LAK": -217, "HSE06": -220}, "η": {"r²SCAN": 0.63, "LAK": 0.58, "HSE06": 0.59}}], "other_atoms_within_4_Å": {"columns": "the atom (and its neighbours), its distance from the defect in Å, C_Q in MHz in the perfect film in r²SCAN, the same here in r²SCAN, LAK and HSE06, and η here in r²SCAN", "rows": ["O 148 (InGa2) 1.97 -5.12 -4.98 -4.65 -5.16 0.92", "O 104 (In2Ga) 2.31 5.33 4.92 4.61 5.14 0.78", "Ga 41 (4 O) 2.57 10.3 13.4 14.2 13.7 0.65", "Ga 58 (4 O) 2.60 18.7 16.6 16.6 17.1 0.32", "In 1 (6 O) 2.60 -254 229 229 240 0.95", "O 172 (InGa2) 2.63 5.21 5.34 5.07 5.54 0.69", "Ga 44 (4 O) 2.64 -21.2 -23.4 -23.3 -24.4 0.62", "In 35 (7 O, was 6 O) 2.75 -200 -150 -150 -158 0.80", "O 108 (InGa2) 2.96 5.50 5.69 5.28 5.99 0.49", "O 76 (In3Ga, was In2Ga) 2.96 4.76 3.16 2.95 3.29 0.48", "O 140 (In2Ga) 3.04 5.15 4.94 4.63 5.21 0.25", "O 136 (In3) 3.24 5.20 4.27 3.91 4.54 0.62", "O 98 (In4) 3.26 -1.05 1.68 1.53 1.73 0.81", "Ga 37 (4 O) 3.30 -18.4 -19.5 -19.7 -20.4 0.80", "In 2 (6 O) 3.48 160 152 150 159 0.10", "O 105 (Ga3) 3.60 6.12 6.02 5.73 6.13 0.15", "O 142 (Ga3) 3.71 6.23 6.28 5.96 6.46 0.25", "Ga 47 (4 O) 3.90 -17.8 -17.4 -17.5 -18.1 0.18"]}, "run_times": ["r²SCAN ground state, with core levels and field gradients, in VASP, 2 runs (174 to 175 atoms): 559 to 574 s each on 16 vCPUs (AMD EPYC, Intel Xeon).", "LAK ground state, with core levels and field gradients, in VASP (175 atoms): 564 s on 16 vCPUs (Intel Xeon).", "HSE06 ground state, with core levels and field gradients, in VASP (175 atoms): 4,373 s on 16 vCPUs (Intel Xeon)."]}